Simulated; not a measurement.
{"formula": "K2BaNpTe4", "space_group": "P2/m", "property": "band gap", "method": {"name": "HSE06, without phonons or spin–orbit coupling", "program": "dft", "known_error": "We have no test on such magnets, and in our tests on four magnetic dioxides of actinides HSE06 missed the measured gap by 0.3 eV on average."}, "notes": ["Whether the gap is direct is judged in the zone of the magnetic cell, which is twice as large as the crystal's primitive cell and folds its bands.", "Spin–orbit coupling, which is left out, splits a partly filled f shell, and may change this gap markedly.", "The remaining notes are on the crystal's structure and ground state.", "A partly filled 5f shell has several states in r²SCAN, and a calculation can end in one that is up to 0.1 eV per atom above the lowest, with another gap and another ranking of the magnetic orders.", "The ground state's moments on neptunium are the spins alone, without the orbital moments that spin–orbit coupling brings. The real moments on neptunium, and their order, may be quite different, or they may vanish.", "r²SCAN+rVV10 can choose the wrong magnetic order, or give one to a crystal that really has none."], "structure": {"cell": {"a": 8.407, "b": 4.682, "c": 8.406, "beta": 108.12}, "sites": [["K", "1a", 0, 0, 0], ["K", "1e", 0.5, 0.5, 0], ["Ba", "1f", 0, 0.5, 0.5], ["Np", "1g", 0.5, 0, 0.5], ["Te", "2m", 0.2749, 0, 0.722], ["Te", "2n", 0.2866, 0.5, 0.2876]], "relaxed_in": "r²SCAN+rVV10", "starting_structure": "a calculated one from the Alexandria database"}, "values": {"band_gap_eV": 1.01, "gap_type": "indirect", "least_direct_gap_eV": 1.31, "band_gap_with_spin_orbit_eV": null}, "ground_state": {"method": "r²SCAN+rVV10", "program": "dft", "energy_above_hull_meV_per_atom": 65, "band_gap_eV": 0.45, "band_gap_with_spin_orbit_eV": 0.46, "magnetic_order": "antiferromagnetic"}, "notes_on_the_results": {"notes": ["HSE06 with spin–orbit coupling isn't set up here for magnets. The change that the coupling makes in r²SCAN+rVV10 would leave a gap of 1.02 eV, but what it does to this partly filled shell there needn't hold in HSE06."]}, "run_times": {"this_property": ["HSE06 single point with band energies, 2 runs (16 atoms, 18 k-points, bands at 9 k-points, spin-polarised): 23 to 35 min each on 32 vCPUs (Intel Xeon).", "PBEsol+U single point, with its SCF unconverged (16 atoms, 6 k-points, spin-polarised): 2.0 min on 4 vCPUs (Intel Xeon).", "PBEsol+U single point, 2 runs (16 atoms, 6 k-points, spin-polarised): 23 s to 6.9 min each on 4 vCPUs (Intel Xeon).", "PBEsol+U search for the lowest filling of the orbitals (16 atoms, 6 k-points, spin-polarised, light settings): 90 s on 4 vCPUs (Intel Xeon).", "Together these used 32 vCPU-hours."]}}